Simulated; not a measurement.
{"formula": "Ti8PdSn2", "space_group": "C2/m", "property": "magnetic moments under pressure", "method": {"name": "r²SCAN, from cells of slightly less and more volume with the shape and atoms relaxed, at 0 K", "program": "dft", "known_error": "In our tests of r²SCAN on three strongly magnetic metals, the net moment's fall with pressure was within 12% of the measured one in two of them, but three times too small in YFe₂, and in 29 crystals whose d ln m/d ln V was 1 or more, another meta-GGA found no magnetic order in half, and typically differed by a factor of two in the rest."}, "notes": ["The values leave out spin–orbit coupling.", "The remaining notes are on the crystal's structure and ground state.", "r²SCAN can give a metal moments that are too large, or that the real one lacks, and can choose the wrong order."], "caution": "The crystal's structure or ground state is in some doubt; see the notes after the results.", "structure": {"cell": {"a": 15.427, "b": 4.663, "c": 5.407, "beta": 91.94}, "sites": [["Ti", "4i", 0.0852, 0, 0.5596], ["Ti", "4i", 0.1654, 0, 0.119], ["Ti", "4i", 0.2672, 0, 0.6602], ["Ti", "4i", 0.4559, 0, 0.7196], ["Pd", "2a", 0, 0, 0], ["Sn", "4i", 0.3511, 0, 0.19]], "relaxed_in": "r²SCAN", "starting_structure": "a calculated one from the Alexandria database"}, "values": {"log_moment_slope_with_log_volume": 2.12, "hydrostatic_bulk_modulus_GPa": 115}, "ground_state": {"method": "r²SCAN", "program": "dft", "energy_above_hull_meV_per_atom": 64, "magnetic_order": "antiferromagnetic"}, "notes_on_the_results": {"notes": ["With 2% less and more volume (steps of 0.02 in ln V), and the shape and atoms relaxed, in the same magnetic order, the pressure changes by +2.39 and −2.20 GPa, which is a bulk modulus of 115 GPa. Each 1% of volume changes a by 0.36%, b by 0.20% and c by 0.44%, and the angles too.", "The integral of the spin density's size, which is 0.66 μB per atom, changes by −4.25% when squeezed and by +4.23% when stretched, so d ln m/d ln V is 2.12.", "The remaining notes are on the crystal's structure and ground state.", "Against the structure on which the magnetic orders were first compared, the lowest one's relaxation strains the crystal by up to 1.4% and shifts atoms by up to 0.06 Å."]}, "run_times": {"this_property": ["r²SCAN relaxation in a fixed cell, 9 runs (11 atoms, 480 k-points, spin-polarised): from 1.8 min (2 steps) to 5.0 min (6 steps) on 16 vCPUs (Intel Xeon), summing to 27 min."]}}